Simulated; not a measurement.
{"title": "The residual resistivity of RhAl (CsCl type) with Si on sites of Al, 2.8 for each 100 of all its sites, which is 6% of its Al sites", "composition, at.%": {"Rh": 50.0, "Al": 47.2, "Si": 2.8}, "the perfect crystal": "RhAl (CsCl type), Pm-3m (221)", "series": ["The residual resistivity of RhAl (CsCl type) with Si on sites of Al", "The residual resistivity of RhAl (CsCl type) with defects, about 3 for each 100 of all the crystal's sites", "The residual resistivity of aluminides with Si on sites of Al, about 3 for each 100 of all the crystal's sites"], "method": "The Kubo–Greenwood formula, summed by our own script on the levels and velocities of plane-wave PAW DFT in VASP 6.6.1, in r²SCAN, PBEsol and LDA, all on structures that PBEsol relaxed at 400 eV on 2×2×2 k-points. Each method has one self-consistent run on each cell, on 8 other inequivalent k-points, at 400 eV, with a Gaussian smearing of 0.1 eV and the PBE PAW datasets Al, Si and Rh. The runs have no spin, and no moments were tried. A periodic cell conducts perfectly by itself, so each one's conductivity, as a mean over directions, was summed with an added scattering rate η of 0.1 to 0.5 eV (a Lorentzian's half width), and fitted to 1/(ρ + aη) + cη. The result is the cells' mean ρ, and the extrapolation is our own. The atoms are at rest, so it leaves out phonons, as well as grain boundaries, surfaces, spin–orbit coupling and localisation beyond the cell.", "structures found by": "Three supercells of different shapes each had 106 Rh and 106 Al sites. In each, 6 random Al atoms were replaced by Si. Each cell was shaken and relaxed on the learned potential PET-MAD, and PBEsol then relaxed its atoms and its cell. The disorder is frozen in, and wasn't annealed. We didn't calculate whether the crystal would hold so much, or would hold it in this form, so a real film may instead have other defects, clusters or a second phase.", "our tests": "We compared about 680 of our results with about 3 defects for each 100 sites, in PBEsol, with the dilute limit by another method and program, which they needn't match exactly. In hosts with ample carriers, about 530 defects with no spin gave a median of 0.99 times that limit, with four fifths between 0.78 and 1.22 times, and all between 0.3 and 2.5. Another 70 weak scatterers, whose limit is under 5 µΩ·cm, gave 0.8 to 2.3 times, and 34 that were run with spin 0.2 to 1.9. In semimetals and other hosts with few carriers, 46 gave 0.1 to 3.3 times. That leaves out the cases that we call unresolved and ten whose guests lay in another place, and no larger amount was compared. The functionals share these errors, so their spread is no bound on them.", "lab check": "This method narrowly passed its lab check on crystals. r²SCAN (or PBEsol, for three with moments) was off by a factor of 1.32 on average, where our limit for passing is 1.35, against the measured residual resistivities of 21 crystals with 2 to 26% of vacancies or solutes. It gave 0.6 to 1.3 times the measured value, but 3.5 times for one nitride whose perfect crystal is unstable. It put in the right order all ten pairs that differ only in amount, and whose measured values differ by over 20%. None had interstitials or exchanged atoms, and none was of NiAl, TiN, Ru, Mo, Rh or Ir.", "doubts": ["The perfect crystal should give zero, but gives 0.66 µΩ·cm in r²SCAN, 0.73 µΩ·cm in PBEsol and 0.71 µΩ·cm in LDA, as the fit can take low transitions between a crystal's own bands for scattering. This value may be too high by about as much.", "Some of these results are doubtful; see the notes after them."], "the methods' range, as % of their mean": 15, "the first cell": {"vectors, Å": [[-0.002, -11.882, 5.937], [2.981, -5.951, -11.895], [14.849, 2.97, 2.963]], "atoms, Å": [["Al", 4.47, -10.43, -7.44], ["Al", 4.46, -16.35, -4.47], ["Al", 4.47, -13.37, -4.47], ["Al", 4.46, -13.37, -1.5], ["Al", 4.44, -10.4, -4.47], ["Al", 4.47, -10.4, -1.5], ["Al", 4.46, -10.4, 1.48], ["Al", 4.43, -10.4, 4.45], ["Al", 4.44, -7.43, -4.44], ["Al", 4.46, -7.43, -1.5], ["Al", 4.46, -7.43, 1.48], ["Al", 4.46, -7.42, 4.45], ["Al", 4.46, -4.44, -7.43], ["Al", 4.49, -4.47, -4.47], ["Al", 4.46, -4.46, -1.5], ["Al", 4.45, -4.45, 1.48], ["Al", 7.43, -10.4, -7.47], ["Al", 4.46, -13.37, 1.48], ["Al", 4.46, -1.49, -1.49], ["Al", 4.46, -1.47, 1.49], ["Al", 7.43, -16.35, -4.47], ["Al", 7.44, -13.41, -4.47], ["Al", 7.43, -13.37, -1.5], ["Al", 7.43, -10.4, -1.48], ["Al", 7.43, -10.4, 1.45], ["Al", 7.46, -7.44, -7.46], ["Al", 7.43, -7.44, -1.47], ["Al", 7.43, -7.43, 1.48], ["Al", 7.42, -7.4, 4.45], ["Al", 10.4, -13.38, -4.48], ["Al", 7.4, -4.47, -7.44], ["Al", 7.43, -4.44, -4.47], ["Al", 7.43, -4.46, -1.5], ["Al", 7.43, -4.46, 1.47], ["Al", 10.4, -10.4, -7.44], ["Al", 7.43, -13.37, 1.47], ["Al", 7.43, -1.52, -1.49], ["Al", 7.42, -1.48, 1.48], ["Al", 10.39, -7.47, -7.44], ["Al", 10.4, -16.34, -4.48], ["Al", 10.4, -13.34, -1.51], ["Al", 10.42, -10.4, -4.47], ["Al", 10.39, -10.4, -1.51], ["Al", 10.4, -10.4, 1.47], ["Al", 10.42, -10.4, 4.44], ["Al", 10.42, -7.44, -4.47], ["Al", 10.39, -7.44, -1.51], ["Al", 10.39, -7.43, 1.47], ["Al", 10.39, -7.43, 4.44], ["Al", 13.36, -13.38, -4.48], ["Al", 10.4, -4.47, -4.45], ["Al", 10.4, -4.46, -1.5], ["Al", 10.4, -4.46, 1.47], ["Al", 10.39, -4.46, 4.44], ["Al", 10.4, -1.49, -4.47], ["Al", 10.4, -1.49, -1.5], ["Al", 10.39, -1.48, 1.48], ["Al", 13.37, -7.43, -7.45], ["Al", 10.39, 1.49, 1.48], ["Al", 13.37, -13.38, -1.5], ["Al", 13.38, -10.41, -4.48], ["Al", 13.37, -10.4, -1.5], ["Al", 13.37, -10.41, 1.47], ["Al", 13.37, -10.4, 4.44], ["Al", 13.37, -7.43, -4.48], ["Al", 13.37, -7.43, -1.5], ["Al", 13.37, -7.43, 1.47], ["Al", 13.36, -7.43, 4.44], ["Al", 13.36, -7.42, 7.42], ["Al", 13.4, -4.47, -7.45], ["Al", 13.37, -4.46, -4.47], ["Al", 13.37, -4.46, -1.5], ["Al", 13.37, -4.46, 1.47], ["Al", 13.36, -4.46, 4.44], ["Al", 16.34, -10.4, -4.48], ["Al", 13.37, -1.5, -4.47], ["Al", 13.34, -1.49, -1.5], ["Al", 13.37, -1.49, 1.47], ["Al", 13.36, -1.48, 4.45], ["Al", 13.37, 1.48, 1.48], ["Al", 16.35, -4.46, -7.44], ["Al", 16.34, -13.38, -1.5], ["Al", 16.34, -10.4, -1.5], ["Al", 16.34, -10.41, 1.47], ["Al", 1.49, -13.34, 1.48], ["Al", 16.34, -7.43, -4.48], ["Al", 16.34, -7.43, -1.51], ["Al", 1.49, -10.4, -1.49], ["Al", 1.49, -10.4, 1.48], ["Al", 1.48, -10.4, 4.45], ["Al", 16.31, -4.46, -4.47], ["Al", 16.34, -4.49, -1.51], ["Al", 1.49, -7.43, -1.49], ["Al", 1.49, -7.43, 1.48], ["Al", 4.47, -13.37, -7.44], ["Al", 16.34, -1.49, -4.5], ["Al", 1.49, -4.46, -1.46], ["Al", 1.48, -4.45, 1.49], ["Al", 1.49, -1.49, -1.49], ["Al", 4.46, -7.44, -10.44], ["Si", 4.46, -7.43, -7.43], ["Si", 7.43, -10.44, -4.47], ["Si", 7.43, -10.4, 4.44], ["Si", 7.43, -7.39, -4.48], ["Si", 10.4, -4.46, -7.44], ["Si", 1.49, -4.46, -4.46], ["Rh", 2.98, -11.89, -8.93], ["Rh", 17.83, -2.98, -8.92], ["Rh", 2.98, -14.86, -5.95], ["Rh", 2.98, -14.86, -2.98], ["Rh", 2.98, -11.88, -5.95], ["Rh", 2.98, -11.89, -2.98], ["Rh", 2.98, -11.89, -0.01], ["Rh", 2.98, -11.89, 2.97], ["Rh", 3.01, -8.89, -8.9], ["Rh", 3.02, -8.88, -5.99], ["Rh", 2.98, -8.91, -2.98], ["Rh", 2.98, -8.92, -0.01], ["Rh", 2.98, -8.91, 2.96], ["Rh", 3.01, -5.98, -8.89], ["Rh", 2.99, -5.95, -5.95], ["Rh", 2.95, -5.92, -3.01], ["Rh", 2.97, -5.94, -0.01], ["Rh", 2.97, -5.94, 2.97], ["Rh", 2.95, -3.01, -5.92], ["Rh", 2.95, -3.0, -3.0], ["Rh", 2.98, -2.97, 0.0], ["Rh", 2.98, 0.0, 0.01], ["Rh", 5.95, -14.85, -5.95], ["Rh", 5.95, -14.86, -2.98], ["Rh", 5.98, -11.85, -5.93], ["Rh", 5.97, -11.86, -3.01], ["Rh", 5.94, -11.89, -0.01], ["Rh", 5.97, -11.86, 2.99], ["Rh", 5.92, -8.89, -8.89], ["Rh", 5.98, -8.89, -5.93], ["Rh", 6.0, -8.92, -3.05], ["Rh", 5.94, -8.91, -0.01], ["Rh", 5.97, -8.94, 2.99], ["Rh", 5.96, -8.93, 5.91], ["Rh", 5.92, -5.98, -8.89], ["Rh", 5.94, -6.01, -5.96], ["Rh", 5.97, -5.98, -3.01], ["Rh", 5.94, -5.94, -0.02], ["Rh", 5.94, -5.94, 2.97], ["Rh", 5.95, -2.98, -5.95], ["Rh", 5.94, -2.98, -2.98], ["Rh", 5.94, -2.97, 0.0], ["Rh", 5.93, -2.97, 2.97], ["Rh", 5.97, 0.03, -0.02], ["Rh", 8.94, -14.88, -2.96], ["Rh", 8.89, -11.86, -5.93], ["Rh", 8.89, -11.86, -3.01], ["Rh", 8.91, -11.9, -0.01], ["Rh", 8.88, -11.86, 2.98], ["Rh", 8.85, -8.92, -5.9], ["Rh", 8.86, -8.92, -3.04], ["Rh", 8.92, -8.92, -0.02], ["Rh", 8.88, -8.94, 2.99], ["Rh", 8.88, -8.94, 5.91], ["Rh", 8.94, -5.92, -8.89], ["Rh", 8.91, -5.96, -5.95], ["Rh", 8.88, -5.98, -3.02], ["Rh", 8.91, -5.94, -0.02], ["Rh", 8.91, -5.95, 2.96], ["Rh", 8.95, -3.02, -5.99], ["Rh", 8.92, -2.98, -2.99], ["Rh", 8.91, -2.97, -0.01], ["Rh", 8.91, -2.97, 2.96], ["Rh", 8.89, 0.02, -0.03], ["Rh", 11.86, -14.88, -2.97], ["Rh", 11.88, -11.9, -5.96], ["Rh", 11.88, -11.9, -2.99], ["Rh", 11.88, -11.9, -0.01], ["Rh", 11.88, -11.89, 2.95], ["Rh", 11.88, -8.92, -5.96], ["Rh", 11.88, -8.92, -2.99], ["Rh", 11.88, -8.92, -0.02], ["Rh", 11.88, -8.92, 2.95], ["Rh", 11.87, -8.91, 5.93], ["Rh", 11.86, -5.93, -8.91], ["Rh", 11.85, -5.92, -5.99], ["Rh", 11.88, -5.95, -2.99], ["Rh", 11.88, -5.95, -0.02], ["Rh", 11.88, -5.94, 2.96], ["Rh", 11.87, -5.94, 5.93], ["Rh", 11.86, -3.01, -5.98], ["Rh", 11.89, -2.98, -2.99], ["Rh", 11.89, -2.97, -0.01], ["Rh", 11.88, -2.97, 2.96], ["Rh", 11.88, 0.0, 0.0], ["Rh", 11.87, 0.0, 2.96], ["Rh", 14.85, -14.86, -2.99], ["Rh", 14.85, -11.89, -2.99], ["Rh", 14.85, -11.89, -0.01], ["Rh", 14.88, -11.91, 2.98], ["Rh", 14.86, -8.92, -5.96], ["Rh", 14.86, -8.92, -2.99], ["Rh", 14.86, -8.92, -0.02], ["Rh", 14.85, -8.92, 2.95], ["Rh", 14.85, -8.92, 5.93], ["Rh", 14.86, -5.95, -5.96], ["Rh", 14.86, -5.94, -2.99], ["Rh", 14.86, -5.94, -0.02], ["Rh", 14.85, -5.95, 2.96], ["Rh", 14.85, -5.94, 5.93], ["Rh", 14.86, -2.98, -5.95], ["Rh", 14.89, -2.95, -2.96], ["Rh", 14.88, -2.95, -0.04], ["Rh", 14.85, -2.97, 2.95], ["Rh", 14.88, -0.03, -0.03], ["Rh", 14.84, 0.0, 2.96]]}, "notes_on_the_results": {"doubts": ["In r²SCAN, PBEsol and LDA a higher range of η moves the value by over 20%."]}, "run_times": ["relaxations with the learned potential PET-MAD, and not DFT, 4 runs (212 atoms): 17 to 36 s each on 4 vCPUs (AMD EPYC).", "PBEsol relaxation, in VASP, 4 runs (212 atoms): 643 to 1,125 s each on 32 vCPUs (AMD EPYC, Intel Xeon).", "r²SCAN single point with optical matrix elements, in VASP, 6 runs (212 atoms): 1,139 to 3,152 s each on 32 vCPUs (AMD EPYC, Intel Xeon).", "PBEsol single point with optical matrix elements, in VASP, 6 runs (212 atoms): 793 to 2,042 s each on 32 vCPUs (AMD EPYC, Intel Xeon).", "LDA single point with optical matrix elements, in VASP, 6 runs (212 atoms): 850 to 1,942 s each on 32 vCPUs (AMD EPYC, Intel Xeon)."]}